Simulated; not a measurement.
{"formula": "Er2Ge2O7", "space_group": "P4_12_12", "property": "point defect", "of": {"defect": "Er on Ge's site"}, "method": {"name": "r²SCAN supercell at one k-point, searched from several starting structures in PBEsol, corrected for its size, and set against HSE06's band edges, with the 4f electrons of Er held in the core, as many as Er³⁺ has", "program": "VASP 6.6.1, with our DFT code for the band edges and the permittivity, and pydefect 0.10.1 for the correction", "known_error": "This sort of defect wasn't checked systematically, but donors' levels deeper than 0.1 eV were 0.4 eV from measured ones on average, and anion vacancies' 0.6 eV; any level at which the 4f shell of Er gains or loses an electron is missing, and so is any charge that needs one, and localised holes were up to 0.8 eV too deep; formation energies were 0.5 eV off for Schottky and Frenkel pairs, nearly all in halides, and a like calculation of neutral oxygen vacancies was 0.8 eV off."}, "notes": ["Charges from +1 to −1 were calculated, in a supercell of 88 atoms whose images lie 9.6 Å apart. There, at one mean-value k-point, away from Γ, VASP relaxed twelve defect structures with PBEsol, and then, with r²SCAN, the best at each charge that the defect held. A relaxation stops, often at its first step in the second functional, once it is predicted to gain under 4 meV more in the first or 8 meV in the second, and that gain is counted. One that runs out of steps may have up to 50 meV left. The size correction (after Kumagai and Oba) uses a static permittivity of 10.1 to 11.7 by axis.", "Aligned by the mean electrostatic potential, HSE06's valence-band top lies 0.79 eV below r²SCAN's, and its conduction-band bottom 0.34 eV above r²SCAN's, whose gap is 4.65 eV with the supercell's settings. The 4f electrons of Er are held in the core, so any band edge, level or trapping that they would bring is left out. Unless it is said below, a deep level stays put while those edges move, so its depth changes by that edge's shift.", "The remaining notes are on the crystal's structure and ground state.", "A real form can lie above another if it is made at high pressure or temperature. DFT can also misrank two forms, as r²SCAN puts rutile above anatase, and hcp Co above bcc.", "Er is calculated as trivalent, with its 4f electrons held in the core, so their moment and levels are left out. Its PAW file is pslibrary's, regenerated with an added f projector that was set by agreement with VASP.", "The gap in r²SCAN is usually too narrow, but the 4f levels that are left out, above all Pr's and Tb's, can really lie inside a wide gap, and make the real one narrower still."], "caution": "Some of these results are doubtful; see the notes after them.", "values": {"host_band_gap_eV": 5.77, "stable_charges": [0, -1], "further_charges_may_be_stable": true, "transition_levels": [{"charges": "0/-1", "above_valence_band_eV": 2.16, "below_conduction_band_eV": 3.62, "kind": "hole localised at the defect"}], "formation_energy_with_fermi_level_at_valence_band_top_eV": {"0": 2.6, "-1": 4.76}, "formation_energy_with_fermi_level_in_mid_gap_eV": 1.88, "growth_for_these_energies": {"favours_the_defect": "most", "chemical_potentials_from_elements_at_0_K_eV": {"Er": -8.34, "Ge": -3.68}, "in_equilibrium_with": ["O₂ gas at 1000 K and 1 bar", "solid Er₂GeO₅ from the Materials Project"]}, "opposite_growth": {"chemical_potentials_from_elements_at_0_K_eV": {"Er": -6.33, "Ge": 0.0}, "in_equilibrium_with": ["elemental Ge", "solid GeO₂ from the Materials Project"], "adds_to_formation_energy_eV": 1.67}, "unpaired_electrons_outside_4f_shells": {"0": 1, "-1": 0}, "capture_of_a_carrier": {"charge_before": 0, "captures": "electron", "zero_phonon_line_eV": 3.62, "relaxation_energy_eV": 1.39, "mean_phonon_energy_meV": 60, "huang_rhys_factor": 23.1, "classical_barrier_to_nonradiative_capture_eV": 0.89, "emission_peak_if_radiative_eV": 2.22, "emission_width_at_300_K_eV": 0.75}}, "structure": {"cell": {"a": 6.754, "c": 12.304}, "sites": [["Er", "8b", 0.1265, 0.3546, 0.1145], ["Ge", "8b", 0.1005, 0.151, 0.6315], ["O", "4a", 0.8041, 0.8041, 0], ["O", "8b", 0.0342, 0.0778, 0.872], ["O", "8b", 0.0645, 0.6623, 0.179], ["O", "8b", 0.1432, 0.3192, 0.2942]], "relaxed_in": "r²SCAN", "starting_structure": "a measured one from the Crystallography Open Database"}, "ground_state": {"method": "r²SCAN", "program": "our DFT code", "energy_above_hull_meV_per_atom": 16, "magnetic_order_without_4f_moments": "none"}, "notes_on_the_results": {"notes": ["At the level (0/−1) the hole is localised on a pair of O that were 2.68 Å apart. Its energy is taken from the orbital that it empties, in the distorted cell with that orbital filled, since r²SCAN would spread it out, and moves with the valence-band top from r²SCAN to HSE06. It isn't known whether the defect can turn positive, since no starting structure put a second hole into the first one's distortion.", "At a charge of −1, it has 4 O at 2.09 to 2.12 Å, where Ge had 4 O at 1.74 to 1.78 Å, and lies 0.3 Å off the site. At a charge of 0 the defect has the localised hole. It is shared by two O, which close from 2.68 to 2.23 Å and hold 39% of its orbital each.", "At a charge of 0 the defect can capture an electron from the conduction-band bottom, which frees 3.62 eV. The atoms then move, by 5.1 amu^½ Å in mass-weighted distance, and give 1.39 eV to phonons, so the emission peaks at 2.22 eV. Of that relaxation, 0.33 eV is the correction for the cell's size, mostly for the ions' polarisation beyond it. The motion and its forces are only those within the cell. By the forces that set off that motion, the phonons' mean energy is 60 meV, and so the Huang–Rhys factor is 23. That makes the band 0.68 eV wide at half its height in the cold, and 0.75 eV at 300 K. The two states' parabolas cross 0.89 eV up, which is the classical barrier to capture without light. Any error in HSE06's gap passes into these energies. Stiff modes rule the phonons' mean energy, so the Huang–Rhys factor is a lower bound. This isn't the light of a transition within Er's own d or f shells, which wasn't calculated. The electron is taken from its band's edge, though by this method it first traps itself in this crystal, by perhaps 0.24 eV, which would lower the zero-phonon line by as much. In our tests in GaN, this method's emission peaks were 0.15 to 0.9 eV too low.", "At a charge of +1, r²SCAN's own state would be stable. It is left out, since this method can't put a further hole's energy on the same footing as the trapped first one's, so the defect may well turn positive.", "These further numbers aren't settled. A state at a charge of +1 isn't counted, since this method can't put a further, loosely held hole on the same footing as the trapped first one. If it is counted, then by r²SCAN's own states, at +1, 0 and −1, without the trapped one, (+1/0) lies 1.01 eV above the valence-band top.", "By this method a hole also traps itself in the perfect crystal, by 0.91 eV, so no more than the rest of its depth binds it to the defect.", "O₂ is taken as no richer than at 1000 K and 1 bar, and all else is at 0 K. With the Fermi level less than 1.01 eV below the conduction-band bottom its energy is below zero, so it would form until it had pushed the Fermi level back.", "Only the nearest neighbours are listed, so longer bonds may be left out. HSE06 often makes so wide a gap too narrow, by a few tenths of an eV or, in the widest, by over 2 eV, so levels may lie further from one edge or both than is given, and one just inside the true gap may be missed. The edges' error also passes into the formation energies of charged states, and of those with a shallow or localised carrier.", "The remaining notes are on the crystal's structure and ground state.", "The crystal lies 16 meV per atom above another structure of this formula, one built by analogy with a form of Ho₂Ge₂O₇, in space group Fd-3m."]}, "run_times": {"this_property": ["Our DFT code, r²SCAN single point (44 atoms, 16 k-points): 27 s on 4 vCPUs (Intel Xeon).", "Our DFT code, HSE06 single point (44 atoms, 8 k-points): 1.7 min on 16 vCPUs (Intel Xeon).", "Our DFT code, r²SCAN single point with band energies (44 atoms, 75 k-points, bands at 4 k-points): 20 s on 16 vCPUs (Intel Xeon).", "Our DFT code, r²SCAN DFPT Γ-point phonons, permittivity and Born charges with their ground state (44 atoms, 16 k-points, 72-point k-mesh for the field's response in a reduced basis): 38 min on 16 vCPUs (Intel Xeon).", "pydefect, finite-size charge corrections, 24 runs: 2 to 4 s each on 4 vCPUs (AMD EPYC), summing to 60 s.", "Its runs, timed or not, include those on the perfect crystal, and any on an element, but not those behind its hull of competing phases."]}}